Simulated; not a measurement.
{"material": "amorphous Pb₃₈Nb₃₂Bi₃₀ oxide", "nominal_atomic_percent": {"Bi": 11.41, "Nb": 12.17, "O": 61.98, "Pb": 14.45}, "how_its_cells_were_made": "The learned potential PET-MAD-S 1.6 cooled 6 melts of about 102 atoms (starting temperature 4000 to 4400 K) at 88 to 96 K/ps, with its pressure corrected to DFT's, to 45% of their starting temperature, and then to 300 K in a few ps. VASP, in r²SCAN+rVV10 without spin, then relaxed each glass's atoms and volume at 0 K. Springs kept the hot anions from pairing. So fast a quench leaves more disorder than a real glass has, and the composition may really crystallise or unmix.", "cell": "Number 3 of 6. One cell's values scatter about the glass's.", "atoms_in_the_cell": {"Bi": 12, "Nb": 12, "O": 63, "Pb": 15}, "structure": {"method": "A learned potential's quench, last relaxed in r²SCAN+rVV10 by our DFT code.", "cubic_cell_side_angstrom": 11.996, "positions_angstrom": {"Bi": [[2.77, 2.16, 4.73], [1.71, 6.54, 9.52], [7.15, 9.71, 2.12], [4.83, 7.55, 0.31], [10.08, 11.11, 0.95], [4.62, 1.22, 8.09], [5.68, 7.93, 8.29], [3.12, 0.95, 11.58], [1.12, 9.4, 0.43], [6.48, 11.07, 10.81], [8.99, 11.34, 8.01], [1.43, 3.36, 7.86]], "Nb": [[10.45, 2.38, 7.06], [3.38, 10.05, 8.89], [6.16, 2.23, 4.67], [3.25, 9.2, 4.02], [2.02, 7.35, 6.35], [8.11, 8.83, 5.79], [5.77, 11.1, 5.82], [5.48, 4.85, 10.3], [0.32, 9.52, 9.28], [0.2, 4.75, 4.38], [7.75, 6.01, 1.08], [1.2, 0.19, 2.3]], "O": [[7.49, 1.3, 3.76], [0.23, 10.51, 2.07], [2.09, 4.21, 4.87], [10.7, 9.11, 0.5], [7.93, 8.32, 3.98], [2.3, 11.25, 0.58], [2.47, 9.08, 10.19], [4.51, 2.85, 5.94], [6.38, 0.92, 6.45], [8.26, 10.52, 9.9], [3.62, 11.78, 9.72], [2.83, 10.84, 3.3], [10.66, 0.44, 6.68], [8.37, 5.94, 2.91], [4.55, 6.46, 9.81], [3.21, 8.14, 2.48], [11.68, 3.43, 3.23], [6.51, 6.34, 11.46], [9.33, 10.3, 2.73], [9.43, 2.46, 5.53], [5.07, 2.46, 3.19], [0.86, 5.92, 3.07], [10.36, 5.26, 4.82], [4.85, 0.27, 4.6], [3.76, 8.52, 7.62], [11.92, 3.57, 6.33], [7.89, 11.1, 0.6], [1.64, 10.56, 8.2], [6.97, 3.9, 4.83], [9.6, 3.96, 7.89], [7.47, 4.17, 1.16], [4.5, 11.15, 7.31], [4.89, 3.94, 8.73], [1.48, 1.96, 10.95], [8.26, 8.17, 1.18], [9.22, 1.46, 8.55], [6.3, 1.04, 9.36], [7.23, 3.97, 10.24], [11.9, 7.9, 10.25], [4.97, 9.61, 4.69], [2.67, 5.88, 7.51], [0.37, 4.99, 9.09], [7.56, 10.82, 5.13], [6.0, 6.86, 1.96], [0.32, 10.58, 10.84], [5.26, 9.52, 9.6], [1.07, 7.98, 8.0], [5.79, 9.36, 0.32], [11.9, 2.13, 8.51], [7.97, 7.07, 6.47], [4.74, 3.86, 11.64], [11.96, 1.18, 1.32], [9.41, 6.13, 0.21], [0.57, 6.48, 5.72], [10.79, 3.14, 11.41], [6.64, 9.51, 7.0], [0.82, 0.71, 4.02], [9.78, 9.33, 6.12], [2.71, 1.39, 1.96], [3.39, 7.05, 4.99], [10.75, 10.21, 8.63], [2.02, 1.45, 6.59], [1.91, 9.11, 5.38]], "Pb": [[10.19, 4.79, 10.14], [9.37, 0.14, 4.42], [9.09, 3.68, 3.54], [11.36, 1.17, 10.45], [10.19, 6.09, 6.88], [3.08, 5.78, 3.1], [9.4, 8.16, 10.97], [10.04, 7.97, 2.71], [0.74, 11.54, 6.12], [7.45, 2.86, 8.17], [0.48, 3.34, 0.87], [4.66, 4.94, 6.72], [6.59, 6.36, 4.2], [6.71, 2.54, 0.02], [4.7, 0.3, 2.4]]}}, "density": {"method": "The volume that VASP's r²SCAN+rVV10 gave after the learned potential's quench.", "known_error": "It was 4% from the measured density (root mean square) in 45 oxide glasses and dense films.", "g_per_cm3": 7.44}, "thermal_conductivity": {"method": "Calculated by the harmonic theory of Allen and Feldman, in r²SCAN+rVV10 without spin, by our plane-wave PAW DFT code. That relaxed the cell's atoms again at its volume, to 0.003 eV/Å, and found its force constants by perturbation theory, at 500 eV and Γ. They were interpolated to 4×4×4 wavevectors, with the long-ranged forces of the Born charges. A mode's diffusivity sums its couplings to the others by the heat flux, and we gave that sum's delta function a Gaussian's standard deviation of 0.81 meV, which is four spacings of the lower half of the modes. The modes have Bose–Einstein statistics, and the structure is frozen at every temperature. Anharmonicity, the long free paths of sound waves, any electrons' heat and a film's interfaces are left out.", "known_error": "It usually reads low, and it failed its check on films. For about 55 bulk oxide glasses at room temperature, it gave a median 0.8 of the measured value, and 0.65 to 1.1 for eight in ten. About a quarter of those were measured as diffusivities, which we multiplied by our own heat capacities. For 19 oxide and nitride films the median was 0.8 too, but that range was 0.5 to 1.6, and it predicted the changes between one laboratory's films no better than assuming none. In–Zn and In–Ga–Zn oxides read 0.45 to 0.75, and no oxide of Hf or Zr could be checked. Other temperatures are nearly unchecked, and the cold values can be much lower still, as Si₃N₄'s was at 100 K.", "cautions": ["Some of these results are doubtful; see the notes after them."], "at_300_k_w_per_m_k": 0.457, "along_x_y_and_z_at_300_k_w_per_m_k": [0.431, 0.461, 0.479], "by_temperature_w_per_m_k": {"100 K": 0.25, "150 K": 0.329, "200 K": 0.387, "250 K": 0.428, "300 K": 0.457, "400 K": 0.493, "500 K": 0.513, "600 K": 0.525}, "notes_on_the_results": {"cautions": ["In this cell, some interpolated modes away from Γ are imaginary, and are left out."]}}, "dielectric_response": {"method": "Perturbation theory in r²SCAN+rVV10 by our DFT code, on a shifted 2×2×2 mesh, with the ions' part from the harmonic modes at Γ. One soft mode can dominate that part in a cell.", "known_error": "These weren't themselves checked against measurements. In 356 oxide cells both constants were a median 2% above those of a method in VASP, whose static constant erred by about 25% against measured oxides. That one was 1.6 to 1.8 times too high for five of nine films with much La or Zr, and only 0.4 to 0.6 of the four highest measured constants, those of Nb₂O₅, SrTa₂O₆, LaLuO₃ and a bismuth borate.", "electronic_dielectric_constant": 5.05, "static_dielectric_constant": 28.2, "mean_born_charges_e": {"Bi": 3.95, "Nb": 5.66, "O": -2.57, "Pb": 3.13}}, "run_times": ["r²SCAN+rVV10 relaxation, perturbation theory with a field and Allen–Feldman sums in our DFT code (102 atoms): 911 s on 16 vCPUs (AMD EPYC)."]}